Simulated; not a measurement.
{"formula": "TaW3Mo4", "space_group": "Immm", "property": "electric field gradients and quadrupole couplings", "method": {"name": "r²SCAN", "program": "dft", "known_error": "In our tests on 74 crystals, 83 quadrupole couplings of various elements lay typically 10% from the measured ones, and within 25% four times in five, though small ones can be far off."}, "notes": ["The gradients are for atoms at rest. Vzz is the tensor's principal value of largest size. A coupling is the size of eQVzz/h, for the isotope's tabulated quadrupole moment Q (Stone, IAEA, INDC(NDS)-0833, 2021). A site's number counts its element's sites in the structure's order.", "Spin–orbit coupling is left out, which can move the gradients at and beside Ta and W. In our tests it moved some heavy elements' by next to nothing, and Bi's in Bi₂Se₃ by over half.", "We haven't compared a gradient at W1 and W2 with measurement, so the known error doesn't cover it."], "caution": "Some of these results are doubtful; see the notes after them.", "structure": {"cell": {"a": 3.173, "b": 4.497, "c": 17.942}, "sites": [["Ta", "2a", 0, 0, 0], ["W", "2c", 0.5, 0.5, 0], ["W", "4i", 0, 0, 0.2496], ["Mo", "4j", 0.5, 0, 0.1274], ["Mo", "4j", 0.5, 0, 0.3746]], "relaxed_in": "r²SCAN", "starting_structure": "a calculated one from the Alexandria database"}, "values": {"sites": {"Ta": {"Vzz_1e21_V_per_m2": 7.0, "asymmetry": 0.23, "isotope": "181Ta", "quadrupole_coupling_size_MHz": 536, "highest_NQR_line_MHz": 114}, "W1": {"Vzz_1e21_V_per_m2": -3.32, "asymmetry": 0.6}, "W2": {"Vzz_1e21_V_per_m2": -3.02, "asymmetry": 0.77}, "Mo1": {"Vzz_1e21_V_per_m2": -0.82, "asymmetry": 0.32, "Vzz_axis": "along c", "isotope": "95Mo", "quadrupole_coupling_size_MHz": 0.438, "highest_NQR_line_MHz": 0.129}, "Mo2": {"Vzz_1e21_V_per_m2": -2.02, "asymmetry": 0.21, "Vzz_axis": "along c", "isotope": "95Mo", "quadrupole_coupling_size_MHz": 1.07, "highest_NQR_line_MHz": 0.319}}}, "ground_state": {"method": "r²SCAN", "program": "dft", "energy_above_hull_meV_per_atom": 23, "magnetic_order": "none"}, "notes_on_the_results": {"notes": ["At Mo1, a coarser mesh of k-points changes the gradient by 12%.", "By Löwdin's projections, Mo1's d orbitals hold 5.28 electrons, and dxy + dx²−y² − (dxz + dyz)/2 − dz² is −0.07, with z along the axis of Vzz; Mo2's d orbitals hold 5.25 electrons, and dxy + dx²−y² − (dxz + dyz)/2 − dz² is −0.03, with z along the axis of Vzz. These counts move charge from anions to cations, so they compare only between sites with like neighbours, and to about 0.03 electron. A positive imbalance makes Vzz more positive, but uneven p orbitals, which aren't counted, often outweigh it.", "At Ta, W1 and W2, a coarser mesh of k-points may change the gradient by up to a quarter, or by 0.04 × 10²¹ V/m² where it is small.", "The remaining notes are on the crystal's structure and ground state.", "Another structure of this formula, one from Alexandria in space group Pmmm, lies 21 meV per atom below the crystal."]}, "run_times": {"this_property": ["r²SCAN single point with electric field gradients, 2 runs (8 atoms): 13 s (1,620 k-points) and 20 s (3,240 k-points) on 16 vCPUs (AMD EPYC).", "r²SCAN single point (8 atoms, 768 k-points): 36 s on 4 vCPUs (AMD EPYC).", "Together these used 11 vCPU-minutes."]}}